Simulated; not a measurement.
{"formula": "Ni5Ge2", "space_group": "C2/c", "property": "Bader charges", "method": {"name": "r²SCAN, with Bader's analysis of the density", "program": "our DFT code", "known_error": "In our tests on over 100 crystals, our DFT code's and VASP's mean charges of an element differed by 0.01 e in the median, and by about 0.3 e at most, in perchlorates, where our DFT code's match a calculation with all the electrons."}, "notes": ["A Bader charge is not an oxidation state: in a salt it's usually smaller, and in an alloy it also counts how the atoms share the space.", "Our own script averages the atoms' charges, and gives any maximum of the density on a bond between two like atoms of a non-metal or metalloid to those atoms.", "Electrons between the atoms, as in an electride, count as an atom's unless the density has a maximum there.", "The remaining notes are on the crystal's structure and ground state.", "Another structure of this formula, one from the Materials Project in space group P6_3cm, lies 90 meV per atom below the crystal."], "structure": {"cell": {"a": 11.539, "b": 4.23, "c": 6.571, "beta": 95.5}, "sites": [["Ni", "4e", 0, 0.2181, 0.25], ["Ni", "8f", 0.1298, 0.1878, 0.955], ["Ni", "8f", 0.2131, 0.326, 0.3149], ["Ge", "8f", 0.0912, 0.3023, 0.6008]], "relaxed_in": "r²SCAN", "starting_structure": "a calculated one from the Alexandria database"}, "values": {"mean_charges_e": {"Ni": -0.06, "Ge": 0.16}, "mean_basin_volumes_Å3": {"Ni": 10.9, "Ge": 12.6}}, "ground_state": {"method": "r²SCAN", "program": "our DFT code", "energy_above_hull_meV_per_atom": 105, "magnetic_order": "none"}, "run_times": {"this_property": ["Our DFT code, r²SCAN single point with Bader charges (14 atoms, 576 k-points): 39 s on 16 vCPUs (Intel Xeon)."]}}